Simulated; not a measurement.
{"formula": "ScPd5P", "space_group": "P4/mmm", "property": "Bader charges", "method": {"name": "r²SCAN, with Bader's analysis of the density", "program": "our DFT code", "known_error": "In our tests on over 100 crystals, our DFT code's and VASP's mean charges of an element differed by 0.01 e in the median, and by about 0.3 e at most, in perchlorates, where our DFT code's match a calculation with all the electrons."}, "notes": ["Sites are numbered by element in the order of the structure's list, and are given only where an element's atoms differ by 0.05 e or more.", "A Bader charge is not an oxidation state: in a salt it's usually smaller, and in an alloy it also counts how the atoms share the space.", "Our own script averages the atoms' charges, and gives any maximum of the density on a bond between two like atoms of a non-metal or metalloid to those atoms.", "Electrons between the atoms, as in an electride, count as an atom's unless the density has a maximum there."], "values": {"mean_charges_e": {"Sc": 1.68, "Pd": -0.34, "P": 0.01}, "charges_of_unlike_sites_e": {"Pd1": -0.57, "Pd2": -0.28}, "mean_basin_volumes_Å3": {"Sc": 9.8, "Pd": 17.0, "P": 12.7}}, "structure": {"cell": {"a": 3.949, "c": 6.888}, "sites": [["Sc", "1a", 0, 0, 0], ["Pd", "1c", 0.5, 0.5, 0], ["Pd", "4i", 0, 0.5, 0.2944], ["P", "1d", 0.5, 0.5, 0.5]], "relaxed_in": "r²SCAN", "starting_structure": "a calculated one from the Alexandria database"}, "ground_state": {"method": "r²SCAN", "program": "our DFT code", "energy_above_hull_meV_per_atom": 0, "magnetic_order": "none"}, "run_times": {"this_property": ["Our DFT code, r²SCAN single point with Bader charges (7 atoms, 810 k-points): 19 s on 4 vCPUs (AMD EPYC)."]}}